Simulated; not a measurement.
{"formula": "SrPd5", "space_group": "P6/mmm", "property": "orbital make-up of the electronic states", "method": {"name": "r²SCAN, with Löwdin's projections of the states", "program": "our DFT code", "known_error": "In our tests on 61 crystals, our DFT code and VASP agreed within 0.05 eV on a centre and 1 point on a share nine times in ten, but another choice of orbitals often changes a share by 10 to 60% of itself, and typically moves a centre by 0.1 eV, or by 0.3 for an early metal's d and 0.7 for a metal's p."}, "notes": ["Our DFT code projects the states on free atoms' orbitals, made orthogonal by Löwdin's method, and our own script averages over energy, so counts and shares are approximate.", "A shell's centre is the mean energy of the middle 80% of its filled states, over all its element's atoms, and its marks are the means around their 10% and 90% points. Its count includes its share of the bonds, so a formally empty shell has one too.", "Energies are from the Fermi level, and states are counted down to −12 eV. A shell may have gaps between its marks, so its centre is a mean and needn't be a level. Weight in a distant band can pull a mark far out, and the centre too.", "Densities of states are of both spins, and are converged to about 5%, except beside narrow peaks and in dips. Those at the Fermi level are averaged over about 0.1 eV, so beside a steep edge they take in its tail.", "The rest of the states lies in shells that aren't named, such as most elements' outer s, or in no orbital, as between the atoms. Most metals' empty p shells aren't projected on, so their neighbours' counts and shares take in part of that weight.", "The empty d shell of Sr is projected on for the shares, and not for the counts.", "The d shell of Sr is wide enough to take in part of the neighbours' states, so its weight at the Fermi level can be too high."], "structure": {"cell": {"a": 5.413, "c": 4.388}, "sites": [["Sr", "1a", 0, 0, 0], ["Pd", "2c", "1/3", "2/3", 0], ["Pd", "3g", 0.5, 0, 0.5]], "relaxed_in": "r²SCAN", "starting_structure": "a measured one from the Crystallography Open Database"}, "values": {"filled_shells": {"Pd 4d": {"electrons_per_atom": 9.4, "centre_eV": -2.46, "lower_mark_eV": -4.2, "upper_mark_eV": -0.8}}, "states_at_the_fermi_level_per_eV_per_atom": 0.87, "mean_states_per_eV_per_atom_in_ranges_from_the_fermi_level": {"−1.5 to 0 eV": 1.66, "−0.3 to 0 eV": 0.82, "0 to 0.3 eV": 0.94, "0 to 1.5 eV": 0.37}, "shares_at_the_fermi_level_percent": {"Pd 4d": 86, "Sr 4d": 3, "the rest": 10}, "states_at_the_fermi_level_per_eV_per_atom_of_its_element": {"Sr 4d": 0.18, "Pd 4d": 0.9}}, "ground_state": {"method": "r²SCAN", "program": "our DFT code", "energy_above_hull_meV_per_atom": 0, "magnetic_order": "none"}, "notes_on_the_results": {"notes": ["Within 1.5 eV of the Fermi level the density of states, per eV and atom and averaged over about 0.1 eV, is highest (3.21) at −1.25 eV. It stays above half of that from −1.93 to −0.83 eV. Within 1.5 eV of the Fermi level it is lowest (0.16) at +0.45 eV."]}, "run_times": {"this_property": ["Our DFT code, r²SCAN single point with density of states, 2 runs (6 atoms, 8×8×8 k-mesh, 2,940-point k-mesh for the density of states): 20 s each on 4 vCPUs (AMD EPYC).", "Of these, the runs added for the analysis of the shells used 80 vCPU-seconds.", "Of these, the runs added for the analysis of the Fermi level used 80 vCPU-seconds."]}}